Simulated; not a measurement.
{"property": "migration barrier of a dopant or an impurity", "host": "ZnTe", "host_structure": "zinc-blende", "guest": "Cr", "defect": "interstitial Cr", "charge": 0, "unpaired_electrons": 4, "choice_of_charge": "A rough first look in r²SCAN tried the charges +3, +2, +1 and 0. This one was taken as the lowest of those over part of the gap. It needn't be the stable one at a given Fermi level.", "definition": "The highest point of the lowest path that was found on which the guest can travel without end in at least one direction, counted from the defect's lowest form (a form is a relaxed local minimum), at a fixed charge and spin. As for diffusion in equilibrium, the path needn't pass through that form, though a guest that starts there has to get out of it first. The guest may take a host atom's site while that atom stays beside it (within 3.3 Å for the lowest form, unless the path has a lower one, and about 4.7 Å on the way, or 0.3 Å more in the larger cell). It leaves out the energy to form the defect, and any trapping at others.", "method": "Plane-wave PAW DFT in our DFT code, on the host's r²SCAN lattice, with the supercell fixed and all atoms free. Forms were relaxed from many starts and joined by climbing-image elastic bands, in r²SCAN at 420 eV, in 64 sites with 2×2×2 k-points. The search then went on from its low forms and hops in 128 sites with one mean-value k-point. In all it took 80 relaxations and 66 bands in r²SCAN. r²SCAN's barrier is from single points on the deciding structures, at 520 eV with 2×2×2 k-points. HSE06's adds to each of those the change from r²SCAN to HSE06 in the 64-site cell, where both relaxed the forms and the bands. HSE06 had no search of its own. The number of unpaired electrons was held, and a path on which it changes could be lower. There is no zero-point, thermal, spin–orbit or added dispersion term.", "known_errors": "Against measured barriers of interstitials, r²SCAN missed 13 in covalent semiconductors, mostly silicon, by 0.11 eV on average (at worst 0.75 too low); 5 of H, Li and He in TiO₂, SnO₂ and In₂O₃ by 0.42 eV on average (at worst 1.15 too low); and 10 loosely measured ones, most in nitrides, by 0.43 eV on average (at worst 1.15 too low). HSE06 did about as well. None was of a halogen or in HfO₂, ZrO₂ or Al₂O₃, and a measured barrier can include trapping or be along a harder direction. The search can miss a lower form or path. A second one, with other random starts and twice the effort, moved 3 of 97 barriers by over 0.1 eV. VASP, on the same structures, came within 0.02 eV of 18 r²SCAN barriers of closed-shell defects in hosts with a gap, on average, and 0.11 at worst.", "doubts": ["Some of these results are doubtful; see the notes after them."], "migration_barrier_eV": {"r2SCAN": 0.8, "HSE06": 0.84}, "r2SCAN_barrier_is_for_travel": "in all three dimensions", "directions": {"about": "These are r²SCAN's as relaxed, and those by extent count from form A. Directions and planes are in the conventional cell, and stand for their equivalents, which together may span more dimensions than one path does. All but the lowest had a lighter search, and so are upper bounds.", "r2SCAN_barriers_by_extent_of_travel_eV": {"in all three dimensions": 0.8}, "if_it_never_rests_on_a_host_site": {"r2SCAN_barrier_eV": 0.12, "from_a_form_whose_r2SCAN_energy_is_eV": 0.68, "which_is": "Cr between the sites. Nearest to the guest are 1 Zn at 2.47 Å, 2 Te at 2.68 Å and 2 Te at 2.96 to 2.99 Å."}}, "path": {"about": "Structures and energies here are r²SCAN's as relaxed, before the final single points, and energies count from form A. A letter stands for all of a form's copies by symmetry, and a hop may be taken either way. Up to five of the lowest forms are listed, with those on the path. Other atoms than those named may lie well off their sites.", "forms": {"A": {"r2SCAN_energy_eV": 0.0, "is": "Cr on a site of Zn, with a displaced Zn atom 2.5 Å from it. Nearest to the guest are 1 Zn at 2.50 Å and 4 Te at 2.73 to 2.75 Å."}, "B": {"r2SCAN_energy_eV": 0.41, "is": "Cr 0.3 Å from a site of Zn, with a displaced Zn atom 2.5 Å from it. Nearest to the guest are 1 Zn at 2.52 Å and 4 Te at 2.72 to 2.78 Å."}, "C": {"r2SCAN_energy_eV": 0.68, "is": "Cr between the sites. Nearest to the guest are 1 Zn at 2.47 Å, 2 Te at 2.68 Å and 2 Te at 2.96 to 2.99 Å."}, "D": {"r2SCAN_energy_eV": 0.71, "is": "Cr between the sites. Nearest to the guest are 1 Zn at 2.42 Å, 3 Te at 2.78 to 2.84 Å and 2 Zn at 3.01 Å."}}, "hops": [{"hop": 1, "between": ["C", "D"], "largest_moves": "Cr by 2.2 Å", "r2SCAN_energies_along_it_eV": [0.68, 0.7, 0.71, 0.7, 0.68, 0.7]}, {"hop": 2, "between": ["D", "D"], "largest_moves": "Cr by 1.3 Å", "r2SCAN_energies_along_it_eV": [0.69, 0.7, 0.8, 0.72, 0.72], "is_the_highest": true, "its_moments_or_occupations_change_on_the_way": true}], "a_sequence_of_hops_that_repeats": [1, 2, 1], "at_the_highest_saddle": "Nearest to the guest are 3 Zn at 2.56 to 2.72 Å and 3 Te at 2.67 to 2.82 Å.", "r2SCAN_top_of_the_lowest_path_found_that_passes_through_A_as_relaxed_eV": 0.81}, "r2SCAN_as_relaxed_by_sites_in_the_supercell_eV": {"64": 0.73, "128": 0.8}, "structures": {"about": "The cells are the host's r²SCAN ones. The atoms are those within 4.5 Å of the guest, in Å from it, as r²SCAN relaxed them. The saddle needn't lie beside the lowest form.", "space_group": "F-43m (216)", "conventional_cell_ang": [[6.114, 0.0, 0.0], [0.0, 6.114, 0.0], [0.0, 0.0, 6.114]], "supercell_ang": [[0.0, 12.227, 12.227], [12.227, 0.0, 12.227], [12.227, 12.227, 0.0]], "lowest_form": ["Cr 0.00 0.00 0.00", "Zn -1.45 -1.44 1.44", "Te -1.46 1.77 1.48", "Te -1.46 -1.48 -1.77", "Te 1.78 -1.46 1.46", "Te 1.59 1.58 -1.58", "Zn 0.27 -2.99 2.99", "Zn -2.98 0.26 3.01", "Zn -2.99 -3.01 -0.26", "Zn -2.96 0.11 -3.22", "Zn -2.96 3.22 -0.11", "Zn 0.12 -2.98 -3.22", "Zn 0.12 3.22 2.98", "Zn 3.23 -2.97 -0.11", "Zn 3.23 0.11 2.97", "Zn 0.14 3.13 -3.13", "Zn 3.14 3.12 -0.12", "Zn 3.14 0.12 -3.12"], "highest_saddle": ["Cr 0.00 0.00 0.00", "Zn -0.83 -2.20 -0.99", "Zn 2.25 0.87 -0.92", "Te -2.50 -0.55 0.77", "Te 0.63 2.54 0.75", "Zn -0.94 1.00 2.35", "Te 0.76 -0.65 -2.63", "Zn 2.21 -2.15 2.16", "Te 0.70 -3.70 0.64", "Te 0.67 -0.62 3.71", "Te 3.78 -0.65 0.66", "Te -2.35 2.40 -2.39", "Zn -3.94 0.93 -0.86", "Zn -0.87 3.98 -0.86", "Zn -0.86 0.90 -3.99"]}, "notes_on_the_results": {"doubts": ["The search reached its limit of time before it had tried every likely hop, so a lower path is likelier than usual.", "In r²SCAN, at the highest saddle, a mostly filled level lies 0.15 eV above the host's conduction edge, so with that method's gap the defect may not hold this charge there.", "The lowest form's or the saddle's largest moves, in the smaller cell and then in HSE06, add up to over 0.8 Å, so HSE06's value is less sure."]}, "warnings_in_any_run_including_those_set_aside": {"cutoff_below_recommended": "The cutoff of 420 eV is below the recommended 500 eV.", "changed_orbitals": "An atom's p, d or f electrons moved to other orbitals or atoms between two SCF runs.", "unstable_start": "The SCF energy dropped by 0.362 eV from the starting state, which is more than expected.", "neb_electronic_states": "The barrier may be based on energies from two different electronic states.", "neb_end_point": "The last end point is at least 0.029 eV higher than another geometry on the same side of the energy maximum, so the barrier from this end point is underestimated.", "gap_may_close": "At image 3: The band gap may be spurious or overestimated because this calculation uses exact exchange with too few k-points."}, "run_times": ["a first look at one charge, with several r²SCAN relaxations side by side, in our DFT code (65 atoms): 4,080 s on 16 vCPUs (AMD EPYC).", "a stretch of the search, which is many r²SCAN relaxations and elastic bands, in our DFT code, 11 runs (65 to 129 atoms): 1,603 to 7,402 s each on 32 vCPUs (AMD EPYC).", "r²SCAN single point, in our DFT code, 4 runs (65 atoms): 87 to 545 s each on 16 vCPUs (AMD EPYC).", "r²SCAN single point, at the higher cutoff and on the finer mesh, in our DFT code, 3 runs (129 atoms): 384 to 474 s each on 16 vCPUs (AMD EPYC).", "relaxations in r²SCAN and then in HSE06, in our DFT code (65 atoms): 1,036 s on 16 vCPUs (AMD EPYC).", "elastic bands in r²SCAN and then in HSE06, with their ends' relaxations, in our DFT code, 2 runs (65 atoms): 2,872 to 3,310 s each on 32 vCPUs (AMD EPYC).", "HSE06 single point, in our DFT code (65 atoms): 924 s on 16 vCPUs (AMD EPYC)."]}